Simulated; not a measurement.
{"formula": "SiP2", "space_group": "Pa-3", "property": "surface energy and work function", "of": {"face": "(1 1 0)", "terminations": ["SiP2 (out of Si2P2), with P at 1.15 Å beneath it as cut", "P, with Si (out of Si2P2) at 0.88 Å and P at 1.76 Å beneath it as cut"]}, "method": {"name": "r²SCAN on a slab", "program": "dft", "known_error": "In our r²SCAN tests, work functions were 0.2 eV too low on average and up to 0.7 (37 faces of 16 crystals), and five elements' mean surface energies within 21% of measurement; compounds' are untested."}, "notes": ["The surface stress is rough: in our test on one face of a metal, it went from 0.8 to 1.9 N/m with the mesh and the thickness.", "The cut isn't flat, but goes round some atoms.", "The cut breaks 17.3 Si–P (2.41 Å) bonds per nm², for the two new faces together.", "The slab's two sides differ, so its energy and stress are their means, and any pair of numbers is in the order of the terminations.", "The slab is bare and stoichiometric. A learned potential (PET-OMat) chose its cut and starting positions, from which r²SCAN relaxed it, with its middle held. A reconstruction may have been missed, and no other thickness was tried.", "The remaining notes are on the crystal's structure and ground state.", "A real form can lie above another if it is made at high pressure or temperature. DFT can also misrank two forms, as r²SCAN puts rutile above anatase, and hcp Co above bcc."], "caution": "The crystal's structure or ground state is in some doubt; see the notes after the results.", "structure": {"cell": {"a": 5.725}, "sites": [["Si", "4a", 0, 0, 0], ["P", "8c", 0.3914, 0.3914, 0.3914]], "relaxed_in": "r²SCAN", "starting_structure": "a measured one from the Crystallography Open Database", "slab": {"atoms": 36, "thickness_A": 12.1, "surface_cell": {"a": 5.73, "b": 8.1, "gamma": 90.0}}}, "values": {"mean_surface_energy_J_per_m2": 0.99, "work_function_eV": [5.02, 5.23], "mean_tensile_surface_stress_averaged_over_directions_N_per_m": 1.5, "outer_atoms_move_out_from_slab_middle_A": [{"Si": -0.48, "P": 0.11}, {"P": 0.18}]}, "ground_state": {"method": "r²SCAN", "program": "dft", "energy_above_hull_meV_per_atom": 14, "magnetic_order": "none"}, "notes_on_the_results": {"notes": ["Another cut of this face gives 0.99 J/m², as the mean of its two sides.", "Another cut of this face gives 1.12 J/m².", "The remaining notes are on the crystal's structure and ground state.", "The crystal lies 14 meV per atom above another structure of this formula, one from the Materials Project in space group Pbam, whose strongest bonds, judged by their lengths, form layers."]}, "run_times": {"this_property": ["The learned potential PET-OMat, first guess at the structure, which DFT may not use (12 atoms): 7 s on 4 vCPUs (AMD EPYC).", "The learned potential PET-OMat, screening and relaxations of candidate slabs, 4 runs: from 86 s (at most 112 atoms, 1 face) to 4.0 min (at most 112 atoms, 8 faces) on 16 vCPUs, summing to 8.4 min.", "r²SCAN relaxation in a fixed cell, 6 runs (cell with vacuum): from 24 s (24 atoms, 49 k-points, 5 steps) to 3.0 min (96 atoms, 15 k-points, 7 steps) on 16 vCPUs (AMD EPYC), summing to 8.3 min.", "r²SCAN single point, 10 runs: from 14 s (12 atoms, 1,200 k-points) to 2.6 min (96 atoms, 28 k-points, cell with vacuum) on 16 vCPUs (AMD EPYC), summing to 8.6 min.", "r²SCAN single point (12 atoms, 980 k-points): 46 s on 4 vCPUs (AMD EPYC).", "Together these used 6.8 vCPU-hours.", "These runs were for 6 cuts of its faces together."]}}